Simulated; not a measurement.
{"formula": "Sr2SnS3F2", "space_group": "Pnma", "property": "lattice thermal conductivity", "of": {"temperature_K": 600}, "method": {"name": "the phonons' Boltzmann equation with three-phonon, four-phonon and isotope scattering, and wave-like tunnelling between branches, on forces from r²SCAN", "program": "The DFT code, phono3py 4.13 and FourPhonon 1.3, with our own scripts for the force constants", "known_error": "In our test of r²SCAN near 300 K on 7 crystals with such strongly damped phonons, it was typically a factor of 1.4 from the measured value, and mostly too low."}, "notes": ["The conductivity is a mean over directions, for the perfect lattice as it is at 0 K, whether or not that survives to this temperature.", "The force constants were fitted to the forces in 46 randomly displaced supercells, with Born charges found by perturbation theory with r²SCAN.", "The strongest bonds set the cubic forces' share, which says little of a loosely held atom.", "The carriers' medians are weighted by the heat that each mode carries, and that of the free path needn't be the product of the other two. These medians follow whichever modes still carry the heat, so more scattering can raise them.", "Branches are counted from the lowest at each wavevector.", "The phonons' mesh has 147 wavevectors, and a listed mode's share of the heat is that of all its equivalent wavevectors together. The modes nearest Γ also stand for the longer waves that the mesh misses, so their shares, and those of the lowest frequencies, depend on the mesh.", "Tunnelling between branches is in the conductivity, and is left out of the shares of the heat and of the medians.", "The grains' walls are taken to scatter every phonon. The values by axis within one grain have the bulk crystal's tunnelling.", "An element's sites are numbered in the order in which the structure lists them.", "Wavevectors q are in the reciprocal axes of the conventional cell.", "The values leave out spin–orbit coupling.", "The remaining notes are on the crystal's structure and ground state.", "The gap in r²SCAN is typically 20 to 30% too narrow, by our tests."], "caution": "Some of these results are doubtful; see the notes after them.", "structure": {"cell": {"a": 5.967, "b": 18.898, "c": 5.975}, "sites": [["Sr", "8d", 0.2469, 0.073, -0.0024], ["Sn", "4c", 0.343, 0.25, 0.5727], ["S", "4c", 0.2511, 0.25, -0.0238], ["S", "8d", 0.2571, 0.6326, -0.0137], ["F", "8d", 0.0008, 0.4997, 0.2525]], "relaxed_in": "r²SCAN", "starting_structure": "a measured one from the Crystallography Open Database"}, "values": {"conductivity_W_per_m_K": 1.1, "conductivity_by_axis_W_per_m_K": {"a": 1.4, "b": 0.96, "c": 1.0}, "isotopically_pure_conductivity_W_per_m_K": 1.1, "conductivity_in_100_nm_grains_W_per_m_K": 0.97, "conductivity_by_axis_within_one_100_nm_grain_W_per_m_K": {"a": 1.2, "b": 0.81, "c": 0.91}, "frequency_below_which_heat_is_carried_in_100_nm_grains_cm-1": {"50%": 47, "90%": 172}, "percent_of_heat_by_the_lowest_three_branches_in_100_nm_grains": 51, "lattice_thermal_diffusivity_mm2_per_s": 0.58, "isochoric_heat_capacity_MJ_per_m3_K": 1.92, "heat_carriers": {"median_free_path_nm": 13, "median_speed_km_per_s": 2.4, "median_lifetime_ps": 4.1, "percent_of_heat_capacity_that_carries_half_the_heat": 0.61}, "frequency_below_which_heat_is_carried_cm-1": {"50%": 44, "90%": 141}, "percent_of_heat_by_frequency_cm-1": {"0 to 25": 18, "25 to 50": 43, "50 to 75": 20, "75 to 100": 5, "100 to 125": 3, "125 to 150": 2, "150 to 175": 1, "175 to 200": 1, "200 to 225": 2, "225 to 250": 2, "over 250": 3}, "percent_of_heat_by_branch": {"1": 21, "2": 20, "3": 17, "4": 6, "5": 9, "6": 3, "7 to 96": 24}, "modes_that_carry_the_most_heat": [{"branch": 3, "at": "q = (1/7, 0, 0)", "equivalent_wavevectors": 2, "frequency_cm-1": 37, "speed_km_per_s": 4.5, "lifetime_ps": 8.8, "percent_of_heat": 3.7}, {"branch": 1, "at": "q = (1/7, 0, 0)", "equivalent_wavevectors": 2, "frequency_cm-1": 19, "speed_km_per_s": 2.4, "lifetime_ps": 29, "percent_of_heat": 3.6}, {"branch": 3, "at": "q = (0, 1/3, 0)", "equivalent_wavevectors": 2, "frequency_cm-1": 27, "speed_km_per_s": 4.4, "lifetime_ps": 11, "percent_of_heat": 3.2}, {"branch": 1, "at": "q = (0, 0, 1/7)", "equivalent_wavevectors": 2, "frequency_cm-1": 19, "speed_km_per_s": 2.3, "lifetime_ps": 27, "percent_of_heat": 3.0}, {"branch": 2, "at": "q = (1/7, 1/3, 0)", "equivalent_wavevectors": 4, "frequency_cm-1": 25, "speed_km_per_s": 2.6, "lifetime_ps": 13, "percent_of_heat": 2.8}, {"branch": 2, "at": "q = (0, 1/3, 1/7)", "equivalent_wavevectors": 4, "frequency_cm-1": 25, "speed_km_per_s": 2.5, "lifetime_ps": 13, "percent_of_heat": 2.7}, {"branch": 5, "at": "q = (1/7, 1/3, 1/7)", "equivalent_wavevectors": 8, "frequency_cm-1": 55, "speed_km_per_s": 3.5, "lifetime_ps": 3.9, "percent_of_heat": 2.7}, {"branch": 2, "at": "q = (0, 1/3, 0)", "equivalent_wavevectors": 2, "frequency_cm-1": 17, "speed_km_per_s": 2.8, "lifetime_ps": 24, "percent_of_heat": 2.6}], "heat_capacity_weighted_anharmonic_linewidth_percent_of_frequency": 5.9, "cubic_forces_at_classical_thermal_displacements_percent_of_harmonic": 28, "four_phonon_percent_of_heat_carrying_phonons_scattering": 12, "tunnelling_percent_of_conductivity": 24}, "ground_state": {"method": "r²SCAN", "program": "dft", "energy_above_hull_meV_per_atom": 0, "magnetic_order": "none"}, "notes_on_the_results": {"notes": ["The conductivity would be 12% higher without four-phonon scattering, and unchanged in the relaxation-time approximation.", "Our own correction for the longest sound waves, which phono3py's mesh samples poorly, gives 14% of the conductivity.", "Tunnelling isn't calculated again for the mean values without four-phonon scattering, with one isotope of each element and in grains, but is held at 0.27 W/(m K).", "By the fitted force constants, the lowest optical mode at Γ is 44 cm⁻¹, moving the atoms mostly along c, with 72% of its kinetic energy on Sr, 15% on F and 14% on S (12% on S2); and the lowest mode of the waves that double the cell, at q = (0, 1/2, 0), is 24 cm⁻¹, moving the atoms mostly along c, with 42% of its kinetic energy on Sr, 27% on Sn and 22% on S (14% on S2). Under 40 cm⁻¹ the fit can be off by tens of cm⁻¹, and can hide a weak instability.", "At 600 K its phonons are strongly damped. Heat then also shifts their frequencies, which is left out, and can change the value by a third or more.", "A separate calculation of its harmonic spectrum, by frozen waves, found no imaginary mode at its own wavevectors."]}, "run_times": {"this_property": ["Drawing of randomly displaced supercells: 4 s on 4 vCPUs (AMD EPYC).", "r²SCAN single point, 50 runs: from 9 s (96 atoms, 2 k-points) to 50 s (160 atoms, 3 k-points) on 16 vCPUs, summing to 19 min.", "r²SCAN DFPT permittivity and Born charges with their ground state (32 atoms, 24 k-points, further k-points of its own for the field's response): 38 s on 16 vCPUs (AMD EPYC).", "phono3py and FourPhonon, phonon Boltzmann transport with three-phonon scattering and randomly sampled four-phonon processes, after a fit of force constants to given forces (32 atoms, 147 three-phonon q-points): 7.1 min on 16 vCPUs (Intel Xeon).", "Together these used 7.1 vCPU-hours."]}}